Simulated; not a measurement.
{"formula": "ZnV2O4", "space_group": "I4_1/a", "property": "magnetic ground state among collinear orders", "method": {"name": "r²SCAN+U (U = 1 eV on V)", "program": "dft", "known_error": "On oxides and halides with a U in our tests, it told rightly whether a magnet has a net moment or is an antiferromagnet in 158 of 184, missed measured ordered moments by 0.3 μB on average, and gave an order to 10 of 11 that really have none."}, "notes": ["The moments are spins alone, and a site's is that within a sphere whose radius is about 0.4 of its atom's shortest bond.", "In our tests on oxides, the gap in r²SCAN with a U missed measured ones by 0.5 eV on average, and was about as often too wide as too narrow.", "With a U, an order of the d orbitals can distort a crystal far more than it really does."], "caution": "Some of these results are doubtful; see the notes after them.", "values": {"magnetic_order": "antiferromagnetic", "kind_of_order_is_decided_in_this_method": true, "net_moment_μB_per_formula_unit": 0.0, "site_moments_μB": {"V": [1.5, -1.5]}, "list_of_orders": [{"order": "the ground state's order (spins opposed in half of the V–V pairs at 2.96 Å, all at 3.01 Å and none at 5.11 Å)", "energy_meV_per_magnetic_atom": -23}, {"order": "spins opposed in half of the V–V pairs at 2.96 Å, all at 3.01 Å and all at 5.11 Å", "energy_meV_per_magnetic_atom": -20}, {"order": "spins opposed in 1/4 of the V–V pairs at 2.96 Å, half at 3.01 Å and half at 5.11 Å", "energy_meV_per_magnetic_atom": -12.7}, {"order": "spins opposed in half of the V–V pairs at 2.96 Å, half at 3.01 Å and half at 5.11 Å", "energy_meV_per_magnetic_atom": -3.6}, {"order": "parallel spins", "energy_meV_per_magnetic_atom": 0}, {"order": "spins opposed in all of the V–V pairs at 2.96 Å, none at 3.01 Å and none at 5.11 Å", "energy_meV_per_magnetic_atom": 30}]}, "structure": {"origin_choice": 2, "cell": {"a": 5.976, "c": 8.332}, "sites": [["Zn", "4a", 0, 0.25, 0.125], ["V", "8d", 0, 0, 0.5], ["O", "16f", 0.0077, 0.0194, 0.7397]], "relaxed_in": "r²SCAN+U (U = 1 eV on V)", "starting_structure": "a measured one from the Crystallography Open Database"}, "measured": ["The measured magnetic order is antiferromagnetic, in the slightly tetragonal phase below 51 K, at 1.8 K, by neutron diffraction, on a powder (Reehuis et al., The European Physical Journal B, 2003).", "The measured ordered moment of its V atoms is 0.65 μB, in the slightly tetragonal phase below 51 K, at 1.8 K, by neutron diffraction, on a powder (Reehuis et al., The European Physical Journal B, 2003).", "A real order can be non-collinear, or repeat over a longer distance than any of the few arrangements that are calculated.", "An ordered moment that is measured by neutrons includes the orbital part, and in an antiferromagnet is lowered by zero-point fluctuations of the spins, while a calculated one is the spin within a sphere."], "ground_state": {"method": "r²SCAN+U", "program": "dft", "energy_above_hull_meV_per_atom": 0}, "notes_on_the_results": {"notes": ["By their coarse meshes of k-points, the list's energies can be several meV off.", "The crystal's relaxation began in space group Fd-3m with 14 atoms in the primitive cell, and didn't keep that symmetry.", "Spins are parallel out to 2.96 Å, and opposed in all of the V–V pairs at 2.98 Å. The spins form (111) layers 0.9 Å apart, two up and two down. In the usual cubic axes of the undistorted crystal, they are (210) layers.", "This is the lowest state found from nine collinear starts. The list's distances and energies, per V, are from rougher runs with fewer k-points, on the structure relaxed from parallel spins. With the two compared states relaxed and with the full k-points, this state lies 27 meV per V below parallel spins. The list leaves out further states, from +1.6 up.", "The electrons with a U may settle in several states, and this is the lowest that a search found in this cell. The orbitals with a U have less symmetry than the starting structure, and the atoms were free to follow. A run that starts from free atoms' orbitals, with high parallel spins, ends instead in a metal. Before DFT's relaxation, which may have begun from a structure that a learned potential had relaxed, that lies 46 meV per atom above the lowest state that a search of the orbitals finds."]}}